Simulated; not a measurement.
{"property": "capture of carriers at a defect's level", "host": "zinc-blende GaAs", "formula": "GaAs", "space_group": "F-43m", "defect": "Si on a site of Ga next to an interstitial H", "symbol": "Si_Ga–H_i", "level": "(+2/+1)", "method": "Every value is calculated by DFT, and not measured, in our plane-wave PAW DFT code. Each is under its method's name: the screened hybrid HSE06; DD-r²SCAN, which is r²SCAN with a share of 1/ε∞ = 0.086 of unscreened exact exchange; the middle-range hybrid HISS; or plain r²SCAN, whose gap is too narrow. The cell has 216 sites, on r²SCAN's lattice, with one mean-value k-point and smooth cutoffs centred on 480 eV (HSE06 and HISS) and 510 eV (DD-r²SCAN and r²SCAN). The defect's runs and the band edges take large frozen cores for As. Each charge's start came from a search of many sites, shapes and spins in r²SCAN and HSE06, on an earlier build. HSE06 relaxed those starts. To find two states that a downhill path joins, one charge's structure is then given the other charge and relaxed. Each method relaxed both states at those spins, and followed each along the line through the minima, with closed shells kept unpolarised. Lower electronic states were searched for at both minima's structures, and not at the other points. The points take a looser SCF tolerance than the default, which moved a test's energy by under 0.2 meV. Where the carrier leaves its orbital on the defect, the difference of the two curves is extended as a straight line. Levels have Kumagai and Oba's correction (Phys. Rev. B 89, 195205), and count from that method's own band edges. The ions beyond the cell are added, as a second vibration that a point charge displaces, to the relaxation energies, Huang–Rhys factors, light, barriers and cross-sections. Cross-sections follow Alkauskas, Yan and Van de Walle (Phys. Rev. B 90, 075202), on each method's anharmonic curves. All take HSE06's electron–phonon coupling with the bands within 26 meV of the edge, uncorrected for the cell's charge, and a point charge's Sommerfeld factor at HSE06's harmonic mean mass. That analysis is by our own code. There is no spin–orbit coupling, dispersion term, vibrational entropy or narrowing of the gap by vibrations.", "lab_check": {"result": "This kind missed most of the marks that were set before it was compared with measurements. Only its levels passed. The figures are HSE06's, mostly for Si, Ge and GaN, and no gate oxide or silicon nitride was checked.", "levels": "Passed in HSE06 and DD-r²SCAN, and missed in the other two. 55 of 57 were found, and missed by 0.13 eV on average (10% of the gap), and by up to 0.67. DD-r²SCAN's missed by 0.13, HISS's by 0.18 and r²SCAN's by 0.28. Differences within a host missed by 0.14 eV, which is 90% of their mean size, though those over 0.2 eV had the right sign in 93% of pairs. The only three in oxides (Ga₂O₃ and ZnO) were all about 0.4 eV too shallow (34 to 71% of their depth). HSE06's gaps of GaN and AlN are 8% too narrow, and the other hybrids' 5 to 16% too wide. Oxides' gaps may be further off.", "relaxation_energies": "Missed. 20 were too large by 0.17 eV on average (53% of the measured mean), as an offset and not a factor, and the other hybrids' were larger still. In GaN about 0.07 eV of that comes from how the measured ones are defined. Changes within a host were good to 28%, and those over 0.1 eV had the right sign in 96% of pairs. Ten phonon energies were 37% too low, largely as they leave out the ions beyond the cell.", "light": "Missed. All 16 energies were too low, by 0.45 eV on average (17%; DD-r²SCAN's missed by 12% and HISS's by 11%) and by up to 1.3 in ZnO, though changes over 0.2 eV within a host all had the right sign. Ten widths in GaN were within 11% on average, but their order was unreliable.", "cross_sections": "Missed badly. 30 of 44 got a value. The 16 that release under three times their relaxation energy were off by a median factor of 10, and by up to 10⁵. The other 14 were off by a median factor of about 6,000, and by up to 10¹⁰ or more, nearly all too low, as were all 7 at attractive centres.", "barriers": "Missed. The cross-sections' own had a value for only 11, which missed by 0.02 eV on average, or as much as their size. Of the 16 classical barriers on the curves, 8 were under 0.1 eV, and the rest were 0.12 to 2.3 eV. So a high barrier or a small cross-section here doesn't show that the real capture is slow."}, "known_error": "A random sample, of 69 levels of 25 defects, was repeated in HSE06 in a cell about twice as large, at one k-point. In gaps over 2 eV the levels moved by 0.3% of the gap on average, the relaxation energies by 1.5% of their mean and the barriers by 5% of theirs. In narrower gaps those were 1.3%, 7% and 27%, the last mostly in a few cases. Cross-sections typically moved under twofold, but at worst by over 10⁵ (in Ge). By the later, fuller set of those repeats, about one in nine distances between the minima, and one in seven Huang–Rhys factors, moved by 10% or more. Searching 26 crossings in all coordinates changed their barriers by about 20% of their mean, and lowered 5 by over 0.1 eV. In a small cell, VASP's HSE06 repeated 172 sums of the two relaxation energies to 0.3% of their mean in the wider gaps, and to 0.5% in the narrower. In one more it ended in another electronic state, and was 55% higher. A barrier that rests on an extended curve is rough. Searching 61 defects again, with three times the random moves, found a lower state at 7 of their 183 stable charges (4%).", "definitions": "Q is the mass-weighted distance along the straight line from the higher charge's minimum (x = 0) to the lower's (x = 1). A charge's relaxation energy is its energy at the other's structure above its own minimum. Its phonon energy is from the cell's curvature along Q about that minimum, and its Huang–Rhys factor counts the phonons in its relaxation. A barrier on the curves is the least classical energy at which the two states meet, with the carrier at its band's edge. Tunnelling or a crossing off the line can make a real activation energy far lower, and a repulsive centre's field adds to it. Marcus's is (released − λ)²/4λ, for the mean relaxation energy λ, where the two are within twofold. A capture is inverted if it releases more than the final charge's relaxation energy. Light's energies are vertical ones, between the level and that band's edge. They're given where they lie in the gap and both charges keep the carrier on the defect, and don't show that it glows. A width is at half height, for a Gaussian. It takes one vibration along the line for all those in the cell, and so is narrower than they would give wherever soft and stiff ones both take part. A cross-section is for direct capture by many phonons alone, into one final structure, and is the coefficient over √(3kT/m), with the density-of-states mass. It leaves out capture through excited or hydrogen-like states, other vibrations, Auger capture and light, so a real one can be far larger. The carrier is taken to be in its band, though many oxides trap holes by themselves. A host's atom between the sites, with an empty site beside it, has sometimes just swung aside by about 1 Å, with its bonds whole. A small v is a vacancy.", "notes_with_values_in_HSE06_unless_they_name_another_method": ["Some of these results are doubtful; see the notes after them."], "band_gap_eV": {"HSE06": 1.35, "DD-r²SCAN": 1.35, "HISS": 1.72, "r²SCAN": 0.96}, "level_above_valence_band_eV": {"HSE06": 1.01, "DD-r²SCAN": 0.94, "HISS": 1.2, "r²SCAN": 0.73}, "distance_between_the_minima_u½Å": {"HSE06": 3.05, "DD-r²SCAN": 2.89, "HISS": 2.91, "r²SCAN": 2.83}, "longest_move_of_an_atom_Å": {"HSE06": 0.27, "DD-r²SCAN": 0.24, "HISS": 0.25, "r²SCAN": 0.23}, "part_of_each_relaxation_energy_from_ions_beyond_the_cell_eV": 0.01, "states": [{"charge": 2, "net_spin_μB": 0, "structure_in_HSE06": "One Si lies on a 4-fold site of Ga, with 4 As at 2.37 to 2.39 Å and 1 H at 2.93 Å. One H lies between the sites, with 1 As at 1.53 Å. Those two atoms are 2.93 Å apart. Of the host's other atoms, these have drawn apart: As–Ga from 2.45 to 3.43 Å.", "relaxation_energy_eV": {"HSE06": 0.47, "DD-r²SCAN": 0.46, "HISS": 0.56, "r²SCAN": 0.41}, "phonon_energy_meV": {"HSE06": 21, "DD-r²SCAN": 22, "HISS": 25, "r²SCAN": 21}, "Huang_Rhys_factor": {"HSE06": 22.0, "DD-r²SCAN": 20.0, "HISS": 22.0, "r²SCAN": 19.0}}, {"charge": 1, "net_spin_μB": 1, "structure_in_HSE06": "One Si lies on a 4-fold site of Ga, with 4 As at 2.33 to 2.39 Å. One H lies between the sites, with 1 Ga at 1.67 Å and 1 As at 1.74 Å. Those two atoms are 3.11 Å apart. Of the host's other atoms, these have drawn apart: As–Ga from 2.45 to 3.41 Å.", "relaxation_is_a_rough_one_from_an_extended_curve_in": "r²SCAN", "relaxation_energy_eV": {"HSE06": 0.33, "DD-r²SCAN": 0.34, "HISS": 0.38, "r²SCAN": 0.31}, "phonon_energy_meV": {"HSE06": 19, "DD-r²SCAN": 20, "HISS": 22, "r²SCAN": 19}, "Huang_Rhys_factor": {"HSE06": 17.0, "DD-r²SCAN": 17.0, "HISS": 17.0, "r²SCAN": 16.0}}], "electron_capture": {"reaction": "Si_Ga–H_i(+2) + e⁻ → Si_Ga–H_i(+1)", "centre": "attractive", "energy_released_eV": {"HSE06": 0.34, "DD-r²SCAN": 0.4, "HISS": 0.52, "r²SCAN": 0.23}, "barrier_rests_on_an_extended_curve_in": "DD-r²SCAN, HISS and r²SCAN", "barrier_on_the_curves_eV": {"HSE06": 0.0, "DD-r²SCAN": 0.01, "HISS": 0.04, "r²SCAN": 0.01}, "Marcus's_barrier_eV": {"HSE06": 0.0, "DD-r²SCAN": 0.0, "HISS": 0.0, "r²SCAN": 0.01}, "emitted_light_eV": {"DD-r²SCAN": 0.06, "HISS": 0.14}, "absorbed_light_that_frees_the_carrier_eV": {"HSE06": 0.81, "DD-r²SCAN": 0.86, "HISS": 1.08, "r²SCAN": 0.63}, "direct_multiphonon_cross_section_at_300_K_cm²": {"HSE06": 6.8e-14, "DD-r²SCAN": 5.3e-14, "HISS": 2.5e-14, "r²SCAN": 2.7e-14}, "its_range_among_the_hybrids_in_decades": 0.4, "in_HSE06": {"coupling_eV_per_u½Å": 0.016, "coupling_taken_at": "Si_Ga–H_i(+1)", "Sommerfeld_factor_at_300_K": 5.9, "coefficient_at_300_K_cm³_per_s": 3.2e-06, "cross_section_cm²": {"150 K": 1.8e-13, "450 K": 3.8e-14}, "its_activation_energy_near_300_K_eV": -0.04}}, "hole_capture": {"reaction": "Si_Ga–H_i(+1) + h⁺ → Si_Ga–H_i(+2)", "centre": "repulsive", "energy_released_eV": {"HSE06": 1.01, "DD-r²SCAN": 0.94, "HISS": 1.2, "r²SCAN": 0.73}, "barrier_on_the_curves_eV": {"HSE06": 0.18, "DD-r²SCAN": 0.15, "HISS": 0.23, "r²SCAN": 0.07}, "Marcus's_barrier_eV": {"HSE06": 0.23, "DD-r²SCAN": 0.18, "HISS": 0.28, "r²SCAN": 0.1}, "emitted_light_eV": {"HSE06": 0.54, "DD-r²SCAN": 0.48, "HISS": 0.64, "r²SCAN": 0.33}, "its_width_at_0_K_eV": {"HSE06": 0.23, "DD-r²SCAN": 0.23, "HISS": 0.26, "r²SCAN": 0.21}, "absorbed_light_that_frees_the_carrier_eV": {"HSE06": 1.35, "DD-r²SCAN": 1.28, "HISS": 1.58}, "doubts_on_the_cross_section": "The coupling along the line is very weak, as it is where symmetry forbids it, so other vibrations, or a band just past the edge, may carry the capture. With the coupling at Si_Ga–H_i(+1) instead, HSE06 gives 1.1e-20 cm².", "direct_multiphonon_cross_section_at_300_K_cm²": {"HSE06": 1.4e-19, "DD-r²SCAN": 3.9e-19, "HISS": 3.4e-20, "r²SCAN": 4e-18}, "its_range_among_the_hybrids_in_decades": 1.1, "in_HSE06": {"coupling_eV_per_u½Å": 0.0017, "coupling_taken_at": "Si_Ga–H_i(+2)", "Sommerfeld_factor_at_300_K": 0.13, "coefficient_at_300_K_cm³_per_s": 2.1e-12, "cross_section_cm²": {"150 K": 3.6e-21, "450 K": 8.1e-19}, "its_activation_energy_near_300_K_eV": 0.13}}, "agreement_between_methods": {"the_level_lies": {"in the gap's upper half": "HSE06, DD-r²SCAN, HISS and r²SCAN"}, "the_lower_barrier_on_the_curves_is": {"the electron's": "HSE06, DD-r²SCAN, HISS and r²SCAN"}, "the_electron's_capture_is": {"inverted": "HSE06, DD-r²SCAN and HISS", "not inverted": "r²SCAN"}, "the_hole's_capture_is": {"inverted": "HSE06, DD-r²SCAN, HISS and r²SCAN"}, "range_of_λ_among_the_hybrids_as_percent_of_its_mean": 16}, "atoms_in_HSE06": {"orbital_that_takes_the_carrier": "By Löwdin's projections at x = 0.5 and one k-point, which can make like atoms differ, it has 29% on As1 (mostly p) and 26% on Ga1 (mostly p), and 8% on the half of the atoms that is furthest from the defect.", "bonds_and_near_distances_that_change_most_Å_from_+2_to_+1": ["Ga1–H1 1.948 → 1.666", "As1–H1 1.529 → 1.743", "As1–Si1 2.393 → 2.334", "As1–Ga2 2.522 → 2.465", "As1–Ga3 2.521 → 2.469", "As7–Ga4 2.477 → 2.439"], "columns": "atom | place at x = 0, in Å from the defect's middle | move to x = 1, in Å | moments at x = 0 and 1, in μB | Bader charges likewise", "nearest_atoms": ["H1 | 0.26 -1.02 -1.02 | 0.20 -0.14 -0.10 | 0.00 0.06 | -0.31 -0.30", "Si1 | -0.26 1.02 1.02 | 0.03 -0.01 -0.01 | 0.00 0.03 | 1.28 1.36", "As1 | 1.33 -0.25 -0.24 | 0.13 0.12 0.11 | 0.00 0.34 | -0.40 -0.70", "Ga1 | -0.57 -2.27 -2.26 | 0.13 0.13 0.14 | 0.00 0.18 | 0.79 0.78", "As2 | 1.15 2.36 2.36 | -0.01 0.01 0.01 | 0.00 0.02 | -0.89 -0.90", "As3 | -1.62 -0.46 2.31 | 0.00 -0.01 -0.02 | 0.00 0.01 | -0.86 -0.86", "As4 | -1.63 2.31 -0.45 | 0.00 -0.01 0.00 | 0.00 0.01 | -0.85 -0.86", "As5 | -1.71 -0.49 -3.40 | -0.01 -0.04 -0.01 | 0.00 0.03 | -0.80 -0.81", "As6 | -1.71 -3.40 -0.48 | -0.01 -0.01 -0.04 | 0.00 0.03 | -0.80 -0.81", "Ga2 | 2.65 1.03 -1.97 | 0.01 0.01 0.03 | 0.00 0.01 | 0.81 0.82", "Ga3 | 2.65 -1.98 1.03 | 0.01 0.04 0.01 | 0.00 0.01 | 0.81 0.82", "As7 | 1.21 -3.40 -3.39 | -0.05 -0.01 -0.01 | 0.00 0.03 | -0.80 -0.81", "Ga4 | -0.26 -4.81 -4.80 | 0.00 0.00 0.00 | 0.00 0.01 | 0.81 0.82"]}, "curves_in_HSE06": {"columns": "x | Q in u½Å | the cell's energy in eV above its own minimum, of Si_Ga–H_i(+2) | of Si_Ga–H_i(+1). Brackets mark a point that the curve leaves out, as one charge's electrons are changing their state there or before it, and a dash one that wasn't obtained.", "points": ["-2.48 | -7.56 | 2.444 | –", "-1.69 | -5.14 | 1.344 | –", "-1.08 | -3.29 | 0.591 | (0.942)", "-0.54 | -1.63 | 0.148 | (0.573)", "0.00 | 0.00 | 0.000 | 0.317", "0.25 | 0.76 | 0.030 | 0.196", "0.50 | 1.53 | 0.119 | 0.093", "0.75 | 2.29 | 0.262 | 0.024", "1.00 | 3.05 | 0.457 | 0.000", "1.61 | 4.90 | 1.130 | 0.166", "2.13 | 6.51 | 1.948 | 0.629", "2.65 | 8.07 | (2.931) | 1.402", "3.21 | 9.79 | – | 2.540"]}, "host_crystal": {"primitive_cell_Å": ["2.8340 -2.8341 0.0000", "-2.8340 0.0000 -2.8340", "2.8340 2.8341 0.0000"], "supercell_matrix": [[3, 6, 3], [3, 0, 3], [3, 0, -3]], "nearest_image_Å": 17, "means_over_directions_in_r²SCAN": {"optical_permittivity": 11.67, "static_permittivity": 13.6, "mean_longitudinal_optical_phonon_meV": 36}, "masses_of_one_band_and_valley_in_HSE06": {"electron": {"density_of_states": 0.061, "harmonic_mean": 0.061}, "hole": {"density_of_states": 0.58, "harmonic_mean": 0.13}}}, "notes_on_the_results": {"notes_with_values_in_HSE06_unless_they_name_another_method": ["This Si_Ga–H_i(+1) lies 0.34 eV above the lowest that was found at that charge, and so is metastable. The level between the two charges' lowest states is at 0.67 eV from the valence band's edge.", "Si_Ga–H_i(+1) is never the lowest charge (a negative U), by at least 0.43 eV: +2 and 0 are equal at 0.24 eV from the valence band's edge.", "In the search for starts this pair at +2 lay above its separated parts at every Fermi level, so there it isn't bound, and would last only while they can't move.", "In this host bonds that should be equal can come out slightly unequal. "]}, "run_times": ["HSE06 relaxation and search for lower electronic states in our DFT code, 4 runs (217 atoms): 39 to 61 s each on one H100.", "HSE06 in our DFT code: both charges' relaxations, the points of both curves, and the searches for lower electronic states (217 atoms): 425 s on one H100.", "HSE06 relaxation of the perfect supercell, and band edges in the primitive cell, in our DFT code (216 atoms): 14 s on one H200.", "HSE06 electron–phonon couplings with the band edges in our DFT code (217 atoms): 542 s on one H100.", "DD-r²SCAN in our DFT code: both charges' relaxations, the points of both curves, and the searches for lower electronic states (217 atoms): 483 s on one H100.", "DD-r²SCAN relaxation of the perfect supercell, and band edges in the primitive cell, in our DFT code (216 atoms): 17 s on one H100.", "HISS in our DFT code: both charges' relaxations, the points of both curves, and the searches for lower electronic states (217 atoms): 498 s on one H100.", "HISS relaxation of the perfect supercell, and band edges in the primitive cell, in our DFT code (216 atoms): 37 s on one H100.", "r²SCAN in our DFT code: both charges' relaxations, the points of both curves, and the searches for lower electronic states (217 atoms): 3,222 s on 32 vCPUs (AMD EPYC 9755).", "r²SCAN relaxation of the perfect supercell, and band edges in the primitive cell, in our DFT code (216 atoms): 69 s on 32 vCPUs (AMD EPYC 9755)."]}